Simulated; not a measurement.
{"layers_of": "BH", "formula": "BH", "series": "Only the coverage changes.", "face": "Ni(111)", "about": "Part of a network of reactions for the thermal atomic layer deposition of Ni on itself. The slab was cut from the crystal at rev-vdW-DF2's lattice (a = 3.497 Å), and is 6.1 Å thick, with its lowest 50% of atoms held. It's a magnet in rev-vdW-DF2, with up to 0.7 μB on an atom, and the learned potentials that proposed its structures take no spin. In rev-vdW-DF2's tests of this slab with Cl, CO and an adatom, a finer k-mesh than the energies' moved an energy of adsorption by up to 0.01 eV (0.8%), a wider cell (where the site was the same) by 0.007 eV (0.4%), and more held layers by 0.01 eV (0.6%), where the percentages are of those energies' mean size. r²SCAN+rVV10 makes the clean slab a stronger magnet than rev-vdW-DF2 does (0.81 μB an atom against 0.65), and can stand apart on it: counted from CH₄ and H₂, it puts a C atom 0.48 eV higher, against at most 0.13 on the pure metals without spin.", "method": "Plane-wave PAW DFT in our DFT code. rev-vdW-DF2 made the structures and vibrations, from starts that learned potentials proposed, and r²SCAN+rVV10, optB88-vdW and RPBE are single points on those structures. optB88-vdW is close kin to rev-vdW-DF2, so their agreement shows little. RPBE has no dispersion, so it binds large fragments too weakly, to the slab and to each other. A star marks what is adsorbed. Energies are electronic, with no zero-point energy unless they say so. PET-MAD ran with D3 dispersion. The slab is Ni64, with its lowest 32 atoms held, in a cell of 0.85 nm² by 22.5 Å, with a dipole correction. Its k-mesh is 2×2 shifted for structures and 3×3 shifted for energies, which are extrapolated from a Gaussian smearing of 0.2 eV. Each energy had a search for lower electronic states. rev-vdW-DF2's also tested for a magnet, and the other methods have spin only where it found one. Each layer is the lowest that was found with every copy whole and touching the slab, and with no atom of the slab over about 1.8 Å from its site. It has to repeat with the cell, so an order that doesn't fit is missed. Copies may not come within bonding distance, of about 1.25 single bonds, except by metal, Si or B atoms, or as bare P. Nothing here tests a layer against breaking up, or against a compound of the film.", "known_errors": ["Against 9 binding energies of H, O and small molecules on Ru, Rh and Ir, derived from measurements, the mean absolute error was 0.33 eV (29% of the mean size) in rev-vdW-DF2, 0.49 (43%) in r²SCAN+rVV10, 0.33 (29%) in optB88-vdW and 0.29 (25%) in RPBE. In rev-vdW-DF2, all of them were too strong. RPBE's error is mostly that of NH₃ and two alkanes, which it binds too weakly or not at all. In rev-vdW-DF2, 7 differences between them of over 0.2 eV (0.61 on average) were 25% off, and 100% had the right sign. So rev-vdW-DF2 missed our pass mark (0.2 eV and 25%, with differences under 50% off and 85% right in sign). Trends between faces are barely tested. No measured case had a halogen, a precursor or a large ligand, or was on Mo or a compound.", "Against the 7 densest layers seen in vacuum on Ru and Rh, the mean absolute error was 0.10 of a layer (17% of the mean size) in rev-vdW-DF2, 0.14 (23%) in r²SCAN+rVV10, 0.10 (17%) in optB88-vdW and 0.08 (14%) in RPBE. Ours end where one more molecule binds by under 30 kT, partly at assumed temperatures, and Cl's and Br's were 56% and 31% too dense in rev-vdW-DF2, though slow sticking may limit the measured ones. Against 2 measured falls of binding with coverage on Ru, the mean absolute error was 0.18 eV (41% of the mean size) in rev-vdW-DF2, 0.15 (34%) in r²SCAN+rVV10, 0.18 (40%) in optB88-vdW and 0.07 (16%) in RPBE. So rev-vdW-DF2 met our pass mark (20% in the layers, and 0.2 eV and 50% in the falls). No measured case was of a large ligand, or on Mo or a compound.", "For 42 random fragments and faces, a search twice as long from another seed differed by 0.010 eV a copy on average over 216 counts (4% of their mean change with coverage), and 0.24 at worst, where no atom of the slab had moved by over 0.8 Å. Where one had, it was 0.037 eV a copy on average over 69 counts (11% of their mean change with coverage), and 0.23 at worst.", "In 54 random cases with no spin in the narrower cells, VASP's r²SCAN+rVV10 gave the changes in a copy's mean energy with coverage within 0.011 eV of this program's on average (2.4% of their mean size), and 0.05 eV at worst."], "search": "At each count the learned potential PET-MAD began 80 to 112 relaxations, of ordered and random arrangements and of changes to the lowest. Another learned potential also ranked the lowest, with short anneals. DFT relaxed up to 4 of each count, and a lower one may exist.", "reaction": "BH3(g) → BH* + H2(g)", "how_to_read": "A further copy's energy is the mean for those added since the row before. Structures have z from the clean slab's highest atom. Distances between copies leave out H. Only the last listed copy vibrates, with everything else still, and it needn't be a typical one.", "clean_face_in_rev-vdW-DF2": {"sides_Å": [[9.89, 0.0], [-4.95, 8.57]], "repeats_of_its_smallest_cell": 16, "work_function_eV": 5.33, "highest_atoms_Å": "Ni 1.24 0.71 -2.00; Ni 0.00 2.85 -2.00; Ni -1.23 5.00 -2.00; Ni -2.47 7.14 -2.00; Ni 3.71 0.71 -2.00; Ni 2.48 2.85 -2.00; Ni 1.24 4.99 -2.00; Ni 0.00 7.14 -2.00; Ni 6.18 0.71 -2.00; Ni 4.95 2.85 -2.00; Ni 3.71 4.99 -2.00; Ni 2.48 7.14 -2.00; Ni 8.66 0.71 -2.00; Ni 7.42 2.85 -2.00; Ni 6.18 4.99 -2.00; Ni 4.95 7.14 -2.00; Ni 0.00 0.00 0.00; Ni -1.23 2.14 0.00; Ni -2.47 4.28 0.00; Ni -3.71 6.42 0.00; Ni 2.47 0.00 0.00; Ni 1.24 2.14 0.00; Ni 0.00 4.28 0.00; Ni -1.23 6.42 0.00; Ni 4.95 0.00 0.00; Ni 3.71 2.14 0.00; Ni 2.47 4.28 0.00; Ni 1.24 6.42 0.00; Ni 7.42 0.00 0.00; Ni 6.18 2.14 0.00; Ni 4.95 4.28 0.00; Ni 3.71 6.42 0.00"}, "layers": [{"copies": 1, "per_nm²": 1.2, "each_further_copy_eV": {"rev-vdW-DF2": -1.49, "r²SCAN+rVV10": -1.39, "optB88-vdW": -1.39, "RPBE": -1.13, "range": "0.36 eV, 27% of their mean size (0.10 eV without RPBE)", "signs": "agree"}, "in_rev-vdW-DF2": {"copies_by_their_bonds": {"B to 3 Ni": 1}, "bonds_to_the_slab_Å": {"B–Ni": "1.96"}, "mean_bader_charge_e": 0.07, "work_function_eV": 5.38, "moment_of_the_cell_μB": {"clean": 41.45, "with_it": 40.07}, "largest_move_of_a_slab_atom_Å": 0.05, "the_last_copy's_wavenumbers_cm-1": "287 293 535 541 545 2537", "structure_Å": "B 3.71 0.71 1.36; H 3.71 0.71 2.57"}}, {"copies": 4, "per_nm²": 4.7, "each_further_copy_eV": {"rev-vdW-DF2": -1.57, "r²SCAN+rVV10": -1.57, "optB88-vdW": -1.45, "RPBE": -1.19, "range": "0.38 eV, 26% of their mean size (0.12 eV without RPBE)", "signs": "agree"}, "mean_of_all_copies_eV": {"rev-vdW-DF2": -1.55, "r²SCAN+rVV10": -1.52, "optB88-vdW": -1.44, "RPBE": -1.17}, "in_rev-vdW-DF2": {"copies_by_their_bonds": {"B to 3 Ni": 4}, "bonds_to_the_slab_Å": {"B–Ni": "1.97 to 1.98"}, "to_the_nearest_other_copy_Å": "2.86", "mean_bader_charge_e": 0.1, "work_function_eV": 5.42, "moment_of_the_cell_μB": {"clean": 41.45, "with_it": 36.85}, "largest_move_of_a_slab_atom_Å": 0.08, "the_last_copy's_wavenumbers_cm-1": "278 283 545 593 630 2551", "structure_Å": "B 6.20 3.55 1.43; H 6.20 3.46 2.63; B -1.22 5.00 1.42; H -1.22 5.11 2.62; B 1.26 3.55 1.43; H 1.26 3.46 2.63; B 3.72 5.00 1.42; H 3.73 5.11 2.62"}}, {"copies": 6, "per_nm²": 7.1, "each_further_copy_eV": {"rev-vdW-DF2": -1.59, "r²SCAN+rVV10": -1.57, "optB88-vdW": -1.47, "RPBE": -1.18, "range": "0.41 eV, 28% of their mean size (0.12 eV without RPBE)", "signs": "agree"}, "mean_of_all_copies_eV": {"rev-vdW-DF2": -1.56, "r²SCAN+rVV10": -1.54, "optB88-vdW": -1.45, "RPBE": -1.17}, "in_rev-vdW-DF2": {"copies_by_their_bonds": {"B to 3 Ni": 6}, "bonds_to_the_slab_Å": {"B–Ni": "1.97 to 1.99"}, "to_the_nearest_other_copy_Å": "2.85 to 2.87", "mean_bader_charge_e": 0.11, "work_function_eV": 5.45, "moment_of_the_cell_μB": {"clean": 41.45, "with_it": 34.48}, "largest_move_of_a_slab_atom_Å": 0.09, "the_last_copy's_wavenumbers_cm-1": "272 281 552 596 637 2556", "structure_Å": "B 2.50 7.12 1.42; H 2.58 7.06 2.62; B 2.50 1.41 1.43; H 2.50 1.31 2.63; B 7.43 1.42 1.46; H 7.43 1.41 2.66; B 4.95 2.86 1.42; H 4.95 2.96 2.62; B 0.03 2.85 1.45; H 0.03 2.85 2.65; B 0.01 5.70 1.43; H -0.06 5.75 2.63"}}, {"copies": 8, "per_nm²": 9.4, "each_further_copy_eV": {"rev-vdW-DF2": -1.62, "r²SCAN+rVV10": -1.66, "optB88-vdW": -1.49, "RPBE": -1.19, "range": "0.47 eV, 32% of their mean size (0.17 eV without RPBE)", "signs": "agree"}, "mean_of_all_copies_eV": {"rev-vdW-DF2": -1.58, "r²SCAN+rVV10": -1.57, "optB88-vdW": -1.46, "RPBE": -1.18}, "in_rev-vdW-DF2": {"copies_by_their_bonds": {"B to 3 Ni": 8}, "bonds_to_the_slab_Å": {"B–Ni": "1.98"}, "to_the_nearest_other_copy_Å": "2.85", "mean_bader_charge_e": 0.12, "work_function_eV": 5.45, "moment_of_the_cell_μB": {"clean": 41.45, "with_it": 32.31}, "largest_move_of_a_slab_atom_Å": 0.08, "the_last_copy's_wavenumbers_cm-1": "273 274 571 647 650 2559", "structure_Å": "B 2.49 1.42 1.45; H 2.50 1.41 2.65; B 7.44 1.42 1.45; H 7.45 1.41 2.65; B 0.02 2.84 1.45; H 0.02 2.84 2.65; B 0.02 5.70 1.45; H 0.03 5.69 2.65; B 4.96 2.84 1.45; H 4.96 2.84 2.65; B 2.49 7.13 1.45; H 2.49 7.13 2.65; B 7.44 7.13 1.45; H 7.43 7.13 2.65; B 4.96 5.70 1.45; H 4.97 5.69 2.65"}}, {"copies": 10, "per_nm²": 11.8, "each_further_copy_eV": {"rev-vdW-DF2": -1.44, "r²SCAN+rVV10": -1.5, "optB88-vdW": -1.25, "RPBE": -1.0, "range": "0.50 eV, 39% of their mean size (0.25 eV without RPBE)", "signs": "agree"}, "mean_of_all_copies_eV": {"rev-vdW-DF2": -1.55, "r²SCAN+rVV10": -1.55, "optB88-vdW": -1.42, "RPBE": -1.14}, "in_rev-vdW-DF2": {"copies_by_their_bonds": {"B to 3 Ni": 10}, "bonds_to_the_slab_Å": {"B–Ni": "1.95 to 2.36"}, "to_the_nearest_other_copy_Å": "1.79 to 2.78", "contacts_of_bonding_length_between_copies": {"B–B": 3}, "mean_bader_charge_e": 0.08, "work_function_eV": 5.5, "moment_of_the_cell_μB": {"clean": 41.45, "with_it": 31.52}, "largest_move_of_a_slab_atom_Å": 0.15, "the_last_copy's_wavenumbers_cm-1": "417 431 501 639 671 2462", "structure_Å": "B 0.14 5.62 1.44; H 0.21 5.57 2.63; B 7.44 1.43 1.44; H 7.46 1.43 2.64; B 7.38 6.06 1.56; H 7.33 5.23 2.44; B 3.76 5.00 1.44; H 3.68 4.96 2.64; B 2.48 1.56 1.44; H 2.48 1.65 2.63; B -1.60 7.62 1.62; H -0.95 8.00 2.56; B 5.02 2.79 1.44; H 5.03 2.76 2.64; B 2.47 7.20 1.44; H 2.45 7.23 2.64; B 0.02 2.84 1.43; H 0.01 2.84 2.63; B 1.54 -0.96 1.56; H 0.80 -0.59 2.45"}}, {"copies": 12, "per_nm²": 14.2, "each_further_copy_eV": {"rev-vdW-DF2": -1.21, "r²SCAN+rVV10": -1.14, "optB88-vdW": -1.03, "RPBE": -0.66, "range": "0.55 eV, 54% of their mean size (0.18 eV without RPBE)", "signs": "agree"}, "mean_of_all_copies_eV": {"rev-vdW-DF2": -1.49, "r²SCAN+rVV10": -1.49, "optB88-vdW": -1.35, "RPBE": -1.06}, "in_rev-vdW-DF2": {"copies_by_their_bonds": {"B to 3 Ni": 12}, "bonds_to_the_slab_Å": {"B–Ni": "1.96 to 2.04"}, "to_the_nearest_other_copy_Å": "2.60 to 2.62", "mean_bader_charge_e": 0.14, "work_function_eV": 5.36, "moment_of_the_cell_μB": {"clean": 41.45, "with_it": 29.88}, "largest_move_of_a_slab_atom_Å": 0.17, "the_last_copy's_wavenumbers_cm-1": "288 306 564 710 724 2568", "structure_Å": "B 4.83 2.92 1.46; H 4.78 2.95 2.66; B 0.14 5.63 1.47; H 0.21 5.59 2.67; B 7.43 2.93 1.49; H 7.44 2.98 2.69; B -2.46 5.61 1.51; H -2.46 5.55 2.70; B 2.49 6.97 1.46; H 2.49 6.90 2.66; B 6.11 7.89 1.51; H 6.08 7.91 2.71; B 0.16 2.92 1.46; H 0.22 2.96 2.66; B 4.82 5.62 1.47; H 4.76 5.58 2.67; B 2.49 1.58 1.47; H 2.49 1.65 2.67; B -1.14 7.89 1.51; H -1.09 7.91 2.70; B 8.75 0.66 1.50; H 8.80 0.63 2.69; B 6.13 0.66 1.49; H 6.08 0.63 2.69"}}, {"copies": 14, "per_nm²": 16.5, "each_further_copy_eV": {"rev-vdW-DF2": -0.88, "r²SCAN+rVV10": -0.92, "optB88-vdW": -0.61, "RPBE": -0.41, "range": "0.51 eV, 72% of their mean size (0.31 eV without RPBE)", "signs": "agree"}, "mean_of_all_copies_eV": {"rev-vdW-DF2": -1.4, "r²SCAN+rVV10": -1.41, "optB88-vdW": -1.25, "RPBE": -0.97}, "in_rev-vdW-DF2": {"copies_by_their_bonds": {"B to 3 Ni": 14}, "bonds_to_the_slab_Å": {"B–Ni": "1.95 to 2.02"}, "to_the_nearest_other_copy_Å": "2.41 to 2.71", "mean_bader_charge_e": 0.15, "work_function_eV": 5.29, "moment_of_the_cell_μB": {"clean": 41.45, "with_it": 29.68}, "largest_move_of_a_slab_atom_Å": 0.14, "the_last_copy's_wavenumbers_cm-1": "293 300 557 749 783 2584", "structure_Å": "B 3.85 0.64 1.47; H 3.92 0.59 2.67; B 7.40 2.79 1.50; H 7.39 2.77 2.70; B 6.19 4.99 1.52; H 6.19 4.99 2.72; B 3.68 5.04 1.50; H 3.68 5.07 2.70; B 1.25 0.71 1.50; H 1.25 0.69 2.69; B 1.25 5.13 1.47; H 1.25 5.22 2.67; B 8.55 0.63 1.47; H 8.47 0.59 2.67; B -2.39 7.13 1.50; H -2.37 7.12 2.70; B 1.25 7.85 1.43; H 1.25 7.84 2.63; B 0.03 2.84 1.50; H 0.00 2.86 2.69; B 4.89 7.14 1.50; H 4.86 7.13 2.70; B -1.19 5.04 1.50; H -1.18 5.07 2.70; B 4.99 2.79 1.50; H 5.01 2.78 2.70; B 2.48 2.84 1.50; H 2.50 2.86 2.69"}}, {"copies": 16, "per_nm²": 18.9, "each_further_copy_eV": {"rev-vdW-DF2": -1.23, "r²SCAN+rVV10": -1.33, "optB88-vdW": -1.03, "RPBE": -0.9, "range": "0.43 eV, 38% of their mean size (0.30 eV without RPBE)", "signs": "agree"}, "mean_of_all_copies_eV": {"rev-vdW-DF2": -1.38, "r²SCAN+rVV10": -1.4, "optB88-vdW": -1.22, "RPBE": -0.96}, "in_rev-vdW-DF2": {"copies_by_their_bonds": {"B to 3 Ni": 15, "B to 1 Ni": 1}, "bonds_to_the_slab_Å": {"B–Ni": "1.95 to 2.35"}, "to_the_nearest_other_copy_Å": "1.79 to 2.53", "contacts_of_bonding_length_between_copies": {"B–B": 12, "B–H": 2}, "mean_bader_charge_e": 0.05, "work_function_eV": 5.16, "moment_of_the_cell_μB": {"clean": 41.45, "with_it": 31.19}, "largest_move_of_a_slab_atom_Å": 0.26, "the_last_copy_is_bonded": "B to 3 Ni", "the_last_copy's_wavenumbers_cm-1": "250 340 570 821 850 2571", "structure_Å": "B 4.92 1.70 1.51; H 4.79 1.22 2.76; B 4.06 3.27 1.65; H 3.57 3.60 2.68; B -3.28 7.70 1.64; H -3.81 7.95 2.68; B 0.02 1.81 1.60; H 0.00 1.19 2.62; B -1.49 7.74 1.51; H -1.14 8.09 2.76; B -0.02 8.57 2.23; H 0.85 8.07 2.88; B 2.47 5.89 1.49; H 2.42 5.81 2.68; B 5.85 3.24 1.64; H 6.37 3.56 2.67; B -0.87 3.36 1.60; H -1.41 3.67 2.62; B 4.99 5.68 1.48; H 4.95 5.71 2.67; B 7.48 1.39 1.43; H 7.45 1.33 2.63; B 0.06 5.68 1.44; H 0.10 5.73 2.63; B 3.55 7.77 1.49; H 3.60 7.85 2.68; B -2.36 6.16 1.64; H -2.37 5.55 2.67; B 0.92 3.37 1.60; H 1.44 3.69 2.62; B 2.36 1.49 1.42; H 2.42 1.46 2.61"}}, {"copies": 18, "per_nm²": 21.2, "each_further_copy_eV": {"rev-vdW-DF2": -0.37, "r²SCAN+rVV10": -0.39, "optB88-vdW": -0.11, "RPBE": -0.02, "range": "0.37 eV, 166% of their mean size (0.28 eV without RPBE)", "signs": "too near zero to tell"}, "mean_of_all_copies_eV": {"rev-vdW-DF2": -1.27, "r²SCAN+rVV10": -1.28, "optB88-vdW": -1.1, "RPBE": -0.86}, "in_rev-vdW-DF2": {"copies_by_their_bonds": {"B to 3 Ni": 15, "B to 1 Ni": 2, "B to 2 Ni": 1}, "bonds_to_the_slab_Å": {"B–Ni": "1.91 to 2.44"}, "to_the_nearest_other_copy_Å": "1.73 to 2.35", "contacts_of_bonding_length_between_copies": {"B–B": 19, "B–H": 5}, "mean_bader_charge_e": 0.02, "work_function_eV": 4.66, "moment_of_the_cell_μB": {"clean": 41.45, "with_it": 31.25}, "largest_move_of_a_slab_atom_Å": 0.57, "the_last_copy_is_bonded": "B to 1 Ni", "the_last_copy's_wavenumbers_cm-1": "525 568 665 809 964 2594", "structure_Å": "B 2.97 1.19 1.57; H 3.37 0.90 2.67; B 6.02 0.66 1.38; H 6.03 0.63 2.57; B 7.30 2.84 1.73; H 7.35 2.22 2.98; B 6.53 4.42 1.72; H 6.43 5.10 2.71; B 3.96 5.37 1.42; H 4.10 4.97 2.68; B -0.27 7.31 1.50; H -0.29 7.64 2.65; B 1.20 0.52 1.54; H 1.08 0.55 2.73; B -0.15 5.31 1.68; H 0.45 5.60 2.68; B 8.59 0.24 1.57; H 8.30 0.55 2.87; B -2.46 7.16 1.51; H -2.54 7.09 2.70; B 2.71 7.27 1.56; H 2.14 6.98 2.58; B 0.96 3.54 1.55; H 0.77 3.38 2.72; B 4.52 7.24 1.66; H 5.03 7.01 2.73; B -1.50 4.19 1.41; H -1.15 4.78 2.50; B 5.54 2.96 1.65; H 4.99 2.66 2.67; B 2.73 2.91 1.56; H 3.19 3.21 2.82; B -1.38 1.80 2.57; H -0.58 2.17 3.38; B 2.89 4.44 2.49; H 2.24 4.89 3.38"}}, {"copies": 20, "per_nm²": 23.6, "mean_of_all_copies_eV": {"rev-vdW-DF2": -1.16, "r²SCAN+rVV10": -1.17, "optB88-vdW": -0.97, "RPBE": -0.75}, "in_rev-vdW-DF2": {"copies_by_their_bonds": {"B to 3 Ni": 16, "B to 1 Ni": 3, "B to 4 Ni": 1}, "bonds_to_the_slab_Å": {"B–Ni": "1.92 to 2.44"}, "to_the_nearest_other_copy_Å": "1.69 to 2.16", "contacts_of_bonding_length_between_copies": {"B–B": 28, "B–H": 7}, "mean_bader_charge_e": 0.01, "work_function_eV": 4.19, "moment_of_the_cell_μB": {"clean": 41.45, "with_it": 30.55}, "largest_move_of_a_slab_atom_Å": 1.06, "the_last_copy_is_bonded": "B to 3 Ni", "the_last_copy's_wavenumbers_cm-1": "313 452 523 840 926 2549", "structure_Å": "B 4.67 6.19 1.81; H 4.73 6.22 3.01; B 0.18 7.10 1.48; H 0.97 6.53 2.17; B 3.89 7.80 1.43; H 3.58 8.09 2.71; B 2.49 8.60 2.23; H 1.65 8.18 2.96; B 3.00 3.26 1.54; H 3.10 3.10 2.88; B -1.00 5.07 1.50; H -0.93 5.38 2.66; B 5.72 4.05 2.93; H 4.94 4.05 3.84; B 2.09 2.26 2.67; H 1.45 2.36 3.67; B 6.35 5.12 1.72; H 6.56 5.06 3.08; B -4.23 7.89 1.59; H -3.90 8.16 2.72; B 7.50 1.67 1.44; H 7.60 1.23 2.71; B -1.11 8.19 1.51; H -0.47 7.69 2.54; B -0.16 1.46 1.54; H -0.22 1.30 2.72; B 6.60 3.16 1.67; H 6.51 3.07 3.08; B 4.80 1.31 1.48; H 5.15 1.42 2.63; B -2.56 7.03 1.63; H -2.36 6.83 2.80; B 2.99 1.13 1.59; H 2.71 1.11 2.89; B -1.44 3.19 1.66; H -1.03 3.29 2.79; B 3.05 5.19 1.57; H 2.69 5.53 2.67; B 1.28 4.09 1.52; H 0.93 4.37 2.62"}}], "denser_layers": "The search stopped at our limit of 24 copies a nm². The last rows may lie past any real saturation.", "unevenness": "In rev-vdW-DF2 these counts lie above patches of a thinner and a denser layer: 14 (0.35 eV a cell). Either the copies gather into islands, or the denser layer rebuilds the face, or the cell or the search missed a lower arrangement.", "lower_structures": ["In rev-vdW-DF2, with 20 in the cell, a start in which a copy broke up ended 0.62 eV a cell lower, so that layer is at best metastable."], "whether_the_methods_agree_on_further_copies": {"margin_eV": 0.05, "on_each_member's_sign": {"agree": 8, "disagree": 0, "too_close_to_tell": 1}, "on_each_pair's_order": {"agree": 31, "disagree": 1, "too_close_to_tell": 4}}, "doubts": ["Some of these results are doubtful; see the notes after them."], "notes_on_the_results": {"doubts": ["With 20 in the cell, atoms of the slab move by up to 1.1 Å, which the listed structures don't show. So those energies include a lifting of atoms or a rebuilding of the face, which wasn't searched for itself. They can lie several eV a cell above the lowest, so no further copy's energy is listed between such a row and the next."]}, "run_times": ["a search for a fragment's layers with the learned potential PET-MAD (104 atoms): 1,692 s on 16 vCPUs (Intel Xeon).", "anneals by molecular dynamics, and relaxations with a learned potential, and not DFT, 10 runs (66 to 104 atoms): 75 to 192 s each on one shared H100.", "relaxations with a learned potential, and not DFT, 10 runs (66 to 104 atoms): 1 to 2 s each on one shared H100.", "rev-vdW-DF2 relaxation of a slab in our DFT code, 40 runs (64 to 104 atoms): 78 to 955 s each on 16 vCPUs (AMD EPYC, Intel Xeon).", "rev-vdW-DF2 single point on a slab in our DFT code, with a search for lower electronic states, 11 runs (64 to 100 atoms): 133 to 655 s each on 16 vCPUs (AMD EPYC, Intel Xeon).", "r²SCAN+rVV10 single point on a slab in our DFT code, with a search for lower electronic states, 10 runs (64 to 100 atoms): 403 to 1,575 s each on 16 vCPUs (AMD EPYC, Intel Xeon).", "optB88-vdW single point on a slab in our DFT code, with a search for lower electronic states, 10 runs (64 to 100 atoms): 147 to 465 s each on 16 vCPUs (AMD EPYC, Intel Xeon).", "RPBE single point on a slab in our DFT code, with a search for lower electronic states, 10 runs (64 to 100 atoms): 111 to 732 s each on 16 vCPUs (AMD EPYC, Intel Xeon).", "rev-vdW-DF2 force constants of an adsorbate by finite differences in our DFT code, 10 runs (66 to 104 atoms): 210 to 648 s each on 16 vCPUs (AMD EPYC, Intel Xeon).", "rev-vdW-DF2 single point on a slab in our DFT code, with a search for lower electronic states (104 atoms): 146 s on 32 vCPUs (Intel Xeon).", "r²SCAN+rVV10 single point on a slab in our DFT code, with a search for lower electronic states (104 atoms): 591 s on 32 vCPUs (Intel Xeon).", "optB88-vdW single point on a slab in our DFT code, with a search for lower electronic states (104 atoms): 149 s on 32 vCPUs (Intel Xeon).", "RPBE single point on a slab in our DFT code, with a search for lower electronic states (104 atoms): 274 s on 32 vCPUs (Intel Xeon)."]}